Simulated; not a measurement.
{"formula": "C13H17Cl2NO", "space_group": "P2_1", "property": "orbital make-up of the electronic states", "method": {"name": "r²SCAN+rVV10, with Löwdin's projections of the states", "program": "our DFT code", "known_error": "In our tests on 61 crystals, our DFT code and VASP agreed within 0.05 eV on a centre and 1 point on a share nine times in ten, but another choice of orbitals often changes a share by 10 to 60% of itself, and typically moves a centre by 0.1 eV, or by 0.3 for an early metal's d and 0.7 for a metal's p."}, "notes": ["Our DFT code projects the states on free atoms' orbitals, made orthogonal by Löwdin's method, and our own script averages over energy, so counts and shares are approximate.", "A shell's centre is the mean energy of the middle 80% of its filled states, over all its element's atoms, and its marks are the means around their 10% and 90% points. Its count includes its share of the bonds, so a formally empty shell has one too.", "What a shell has below the lowest energy that is counted, as in the 2s bands of N, O and F, is left out, so its count can be short.", "Energies are from the valence-band top, and states are counted down to −12 eV. A shell may have gaps between its marks, so its centre is a mean and needn't be a level. Weight in a distant band can pull a mark far out, and the centre too.", "The shares of the highest filled and the lowest empty state are means over any states that are degenerate with them. Those within 0.3 eV can differ, since a flatter band nearby can outweigh that state.", "The rest of the states lies in shells that aren't named, such as most elements' outer s, or in no orbital, as between the atoms.", "The remaining notes are on the crystal's structure and ground state.", "In a crystal of molecules, the gap in r²SCAN+rVV10 was typically 35 to 45% narrower than by G₀W₀ in our tests."], "structure": {"cell": {"a": 8.24, "b": 6.99, "c": 11.342, "beta": 102.97}, "sites": [["C", "2a", 0.0209, 0, 0.3001], ["C", "2a", 0.0898, 0.1641, 0.7415], ["C", "2a", 0.0787, 0.5981, 0.3254], ["C", "2a", 0.1192, 0.3629, 0.6907], ["C", "2a", 0.1897, 0.9179, 0.3623], ["C", "2a", 0.2208, 0.5856, 0.0955], ["C", "2a", 0.224, 0.7237, 0.3061], ["C", "2a", 0.2444, 0.7397, 0.1765], ["C", "2a", 0.2567, 0.5988, 0.9819], ["C", "2a", 0.303, 0.9098, 0.136], ["C", "2a", 0.314, 0.7696, 0.944], ["C", "2a", 0.3357, 0.9259, 0.0216], ["C", "2a", 0.4616, 0.2276, 0.6287], ["H", "2a", 0.0029, 0.1371, 0.3418], ["H", "2a", 0.0187, 0.0289, 0.2048], ["H", "2a", 0.0927, 0.1758, 0.8382], ["H", "2a", 0.1247, 0.3485, 0.5958], ["H", "2a", 0.1818, 0.0588, 0.7279], ["H", "2a", 0.2396, 0.4204, 0.7381], ["H", "2a", 0.1916, 0.8908, 0.4578], ["H", "2a", 0.2402, 0.4737, 0.9243], ["H", "2a", 0.2902, 0.019, 0.36], ["H", "2a", 0.3281, 0.032, 0.196], ["H", "2a", 0.3424, 0.7781, 0.8551], ["H", "2a", 0.381, 0.0609, 0.9946], ["H", "2a", 0.3634, 0.1726, 0.5561], ["H", "2a", 0.3745, 0.6542, 0.4751], ["H", "2a", 0.3893, 0.4933, 0.3675], ["H", "2a", 0.4378, 0.1861, 0.7155], ["H", "2a", 0.4687, 0.3826, 0.6225], ["O", "2a", 0.1018, 0.4767, 0.4038], ["N", "2a", 0.3802, 0.6389, 0.3842], ["Cl", "2a", 0.1441, 0.3676, 0.1324], ["Cl", "2a", 0.447, 0.7516, 0.6538]], "relaxed_in": "r²SCAN+rVV10", "starting_structure": "a measured one from the Crystallography Open Database"}, "values": {"filled_shells": {"C 2p": {"electrons_per_atom": 2.8, "centre_eV": -4.52, "lower_mark_eV": -8.8, "upper_mark_eV": -1.2}, "H 1s": {"electrons_per_atom": 0.7, "centre_eV": -5.05, "lower_mark_eV": -9.6, "upper_mark_eV": -2.2}, "O 2p": {"electrons_per_atom": 4.6, "centre_eV": -3.28, "lower_mark_eV": -6.5, "upper_mark_eV": -0.1}, "N 2p": {"electrons_per_atom": 3.5, "centre_eV": -7.06, "lower_mark_eV": -10.0, "upper_mark_eV": -3.2}, "Cl 3p": {"electrons_per_atom": 5.4, "centre_eV": -1.38, "lower_mark_eV": -5.0, "upper_mark_eV": -0.2}}, "shares_within_0.3_eV_of_the_valence_band_top_percent": {"Cl 3p": 49, "C 2p": 26, "O 2p": 19, "H 1s": 2, "N 2p": 1, "the rest": 2}, "shares_within_0.3_eV_of_the_conduction_band_bottom_percent": {"C 2p": 70, "O 2p": 15, "H 1s": 4, "Cl 3p": 2, "N 2p": 1, "the rest": 9}, "shares_of_the_highest_filled_state_percent": {"Cl 3p": 36, "O 2p": 31, "C 2p": 27, "H 1s": 3, "N 2p": 1, "the rest": 2}, "shares_of_the_lowest_empty_state_percent": {"C 2p": 59, "O 2p": 22, "H 1s": 7, "Cl 3p": 2, "the rest": 11}}, "ground_state": {"method": "r²SCAN+rVV10", "program": "our DFT code", "energy_above_hull_meV_per_atom": 164, "magnetic_order": "none"}, "run_times": {"this_property": ["Our DFT code, r²SCAN+rVV10 single point with density of states (68 atoms, 36 k-points, 280-point k-mesh for the density of states): 3.1 min on 16 vCPUs (AMD EPYC)."]}}